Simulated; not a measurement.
{"formula": "CsFePdF6", "space_group": "P312", "property": "electric field gradients and quadrupole couplings", "method": {"name": "r²SCAN+U (U = 2.5 eV on Fe)", "program": "dft", "known_error": "In our tests on 74 crystals, none a known magnet or with a U, 83 quadrupole couplings lay typically 10% from the measured ones, but small ones can be far off, and in four salts with nearly degenerate d orbitals Fe's Mössbauer splittings were mostly 1.6 to 3 times too large."}, "notes": ["The gradients are for atoms at rest. Vzz is the tensor's principal value of largest size. A coupling is the size of eQVzz/h, for the isotope's tabulated quadrupole moment Q (Stone, IAEA, INDC(NDS)-0833, 2021).", "The gradients are those of the magnetic state, whose order, uneven filling of the orbitals or slight distortion can give a site a gradient or an asymmetry that the structure's symmetry forbids. Where it makes a site's atoms differ, the largest is given. An NQR line leaves out the hyperfine field of that order, which would split it.", "The remaining notes are on the crystal's structure and ground state.", "r²SCAN+U can choose the wrong magnetic order, or give one to a crystal that really has none."], "caution": "Some of these results are doubtful; see the notes after them.", "structure": {"cell": {"a": 5.583, "c": 6.417}, "sites": [["Cs", "1a", 0, 0, 0], ["Fe", "1d", "1/3", "2/3", 0.5], ["Pd", "1f", "2/3", "1/3", 0.5], ["F", "6l", 0.0309, 0.393, 0.6705]], "relaxed_in": "r²SCAN+U (U = 2.5 eV on Fe)", "starting_structure": "a calculated one from the Alexandria database"}, "values": {"sites": {"Cs": {"Vzz_1e21_V_per_m2": -9.63, "asymmetry": 0.0, "Vzz_axis": "along c", "isotope": "133Cs", "quadrupole_coupling_size_MHz": 0.799, "highest_NQR_line_MHz": 0.171}, "Fe": {"Vzz_1e21_V_per_m2": 1.1, "asymmetry": 0.0}, "Pd": {"Vzz_1e21_V_per_m2": null}, "F": {"Vzz_1e21_V_per_m2": 6.94, "asymmetry": 0.97}}}, "ground_state": {"method": "r²SCAN+U", "program": "dft", "energy_above_hull_meV_per_atom": 43, "magnetic_order": "ferrimagnetic", "kind_of_order_is_decided_in_this_method": false}, "notes_on_the_results": {"notes": ["In 10²¹ V/m², Vzz comes out as +0.77 (asymmetry 0.00) at Pd. That isn't given as a value, since it's what is left of large parts that cancel, on which our codes have disagreed.", "Where the asymmetry is near 1, Vzz's sign and axis say little.", "The remaining notes are on the crystal's structure and ground state.", "The crystal lies 43 meV per atom above another structure of this formula, one from our own calculations in space group Imma.", "The magnetic order is undecided, since the lowest states are too close to rank with confidence.", "The crystal has moments on Pd, which has no U, and in our tests on such compounds the gap in r²SCAN+U was typically a third of HSE06's."]}, "run_times": {"this_property": ["r²SCAN+U single point with electric field gradients (9 atoms, 294 k-points, spin-polarised): 58 s on 4 vCPUs (Intel Xeon)."]}}